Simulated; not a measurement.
{"formula": "Pd4Zn3Al2", "space_group": "C2/m", "property": "electric field gradients and quadrupole couplings", "method": {"name": "r²SCAN", "program": "our DFT code", "known_error": "In our tests on 74 crystals, 83 quadrupole couplings of various elements lay typically 10% from the measured ones, and within 25% four times in five, though small ones can be far off."}, "notes": ["The gradients are for atoms at rest. Vzz is the tensor's principal value of largest size. A coupling is the size of eQVzz/h, for the isotope's tabulated quadrupole moment Q (Stone, IAEA, INDC(NDS)-0833, 2021). A site's number counts its element's sites in the structure's order."], "caution": "Some of these results are doubtful; see the notes after them.", "values": {"sites": {"Pd1": {"Vzz_1e21_V_per_m2": -3.7, "asymmetry": 0.32, "isotope": "105Pd", "quadrupole_coupling_size_MHz": 59.0, "highest_NQR_line_MHz": 17.4}, "Pd2": {"Vzz_1e21_V_per_m2": 4.62, "asymmetry": 0.24, "isotope": "105Pd", "quadrupole_coupling_size_MHz": 73.8, "highest_NQR_line_MHz": 21.9}, "Zn1": {"Vzz_1e21_V_per_m2": 2.1, "asymmetry": 0.68, "isotope": "67Zn", "quadrupole_coupling_size_MHz": 6.2, "highest_NQR_line_MHz": 1.73}, "Zn2": {"Vzz_1e21_V_per_m2": -2.37, "asymmetry": 0.57, "isotope": "67Zn", "quadrupole_coupling_size_MHz": 7.0, "highest_NQR_line_MHz": 1.99}, "Al": {"Vzz_1e21_V_per_m2": 1.95, "asymmetry": 0.09, "Vzz_axis": "at 86° to its shortest bond (to Pd)", "isotope": "27Al", "quadrupole_coupling_size_MHz": 6.91, "highest_NQR_line_MHz": 2.07}}}, "structure": {"cell": {"a": 7.955, "b": 3.984, "c": 8.122, "beta": 99.72}, "sites": [["Pd", "4i", 0.019, 0, 0.325], ["Pd", "4i", 0.3299, 0, 0.1148], ["Zn", "2a", 0, 0, 0], ["Zn", "4i", 0.3425, 0, 0.4479], ["Al", "4i", 0.3264, 0, 0.7852]], "relaxed_in": "r²SCAN", "starting_structure": "a calculated one from the Alexandria database"}, "ground_state": {"method": "r²SCAN", "program": "our DFT code", "energy_above_hull_meV_per_atom": 38, "magnetic_order": "none"}, "notes_on_the_results": {"notes": ["By Löwdin's projections, Al's p orbital along the axis of Vzz holds 0.85 electrons, and the two across it 0.91 each on average. These counts move charge from anions to cations, so they compare only between sites with like neighbours, and to about 0.03 electron. In our tests an imbalance of under 0.2 electron followed the gradient poorly.", "The gradient at Pd1 and Pd2 is what is left of large parts that cancel. In our repeats of gradients over 0.3 × 10²¹ V/m² that passed our other checks, our DFT code's and VASP's sizes differed by over a quarter at 3 of 36 sites of Pd and 12 of 55 of Pt.", "At Pd1, Pd2, Zn1 and Zn2, a coarser mesh of k-points may change the gradient by up to a quarter, or by 0.04 × 10²¹ V/m² where it is small."]}, "run_times": {"this_property": ["Our DFT code, r²SCAN single point with electric field gradients, 2 runs (9 atoms): 11 s (1,440 k-points) and 66 s (3,380 k-points) on 16 vCPUs.", "Our DFT code, r²SCAN single point (9 atoms, 768 k-points): 21 s on 16 vCPUs (Intel Xeon).", "Together these used 26 vCPU-minutes."]}}